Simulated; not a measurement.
{"formula": "VSe2", "space_group": "P-3m1", "property": "the optical frequencies, with the atoms that move in each", "method": {"name": "lattice dynamics at Γ, starting from the crystal as relaxed in vdW-DF3-opt2", "program": "VASP 6.6.1", "run_in": "vdW-DF3-opt2", "as_run": ["VASP calculated the vibrations at Γ from displacements in vdW-DF3-opt2, for the relaxed crystal, in its magnetic order."], "in_general": "The harmonic frequencies at the zone centre of the primitive cell are calculated in the ground state's own method and magnetic order, for a metal or an insulator. They leave out the longitudinal shift, anharmonicity and the rest of the zone, so they can't show that a crystal is stable. Against 15 or more crystals' measurements, r²SCAN's and HSE06's highest frequency was typically 2 or 3% off, more if soft. Our DFT code gives the force constants, or VASP the forces on displaced atoms, from which our own scripts take them. The scripts impose the crystal's symmetry and the acoustic sum rule, and find the modes.", "caveats": ["The ground state's runs didn't search the filling of the open d or f shell, so a state of lower energy, perhaps with a gap, may have been missed."]}, "notes": ["VASP calculated the vibrations at Γ from displacements in vdW-DF3-opt2, for the relaxed crystal, in its magnetic order."], "values": {"lowest_optical_vibration_at_Γ_in_cm⁻¹": 145, "highest_vibration_at_Γ_without_the_longitudinal_shift_in_cm⁻¹": 339}, "structure": {"cell": {"a": 3.328, "c": 6.104}, "sites": [["V", "1a", 0, 0, 0], ["Se", "2d", "1/3", "2/3", 0.2571]], "relaxed_in": "vdW-DF3-opt2", "starting_structure": "a calculated one from the Materials Project"}, "notes_on_the_results": {"notes": ["Optical vibrations at Γ in cm⁻¹, each with the element that has the largest share of its kinetic energy: 145 (×2, 100% Se), 199 (×2, 76% V), 214 (100% Se), 339 (76% V).", "Each element's frequency in cm⁻¹, if one of its atoms moved in every primitive cell, all in step, with the other atoms held, as a root mean square over sites and directions: V 221 and Se 150. That leaves out the forces between an atom and its own copies, the nearest 3.3 Å away, so an atom that moved alone could be far faster. The root mean square of all the frequencies at Γ, with the three acoustic ones as zero, is 177 cm⁻¹."]}, "run_times": {"this_calculation": ["VASP, vdW-DF3-opt2 forces in one displaced cell for Γ phonons, 3 runs (3 atoms, 4,400 k-points, spin-polarised): 4.3 to 4.5 min each on 16 vCPUs (AMD EPYC), summing to 13 min."]}}